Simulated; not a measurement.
{"formula": "Tl3CuBr9", "space_group": "Cc", "property": "electric field gradients and quadrupole couplings", "method": {"name": "r²SCAN+U+rVV10 (U = 3 eV on Cu)", "program": "dft", "known_error": "In our tests on 74 crystals, none a known magnet or with a U, 83 quadrupole couplings lay typically 10% from the measured ones, but small ones can be far off, and in four salts with nearly degenerate d orbitals Fe's Mössbauer splittings were mostly 1.6 to 3 times too large."}, "notes": ["The gradients are for atoms at rest. Vzz is the tensor's principal value of largest size. A coupling is the size of eQVzz/h, for the isotope's tabulated quadrupole moment Q (Stone, IAEA, INDC(NDS)-0833, 2021). A site's number counts its element's sites in the structure's order.", "Spin–orbit coupling is left out, which can move the gradients at and beside Tl. In our tests it moved some heavy elements' by next to nothing, and Bi's in Bi₂Se₃ by over half.", "We haven't compared a gradient at Tl1, Tl2 and Tl3 with measurement, so the known error doesn't cover it.", "The gradients are those of the magnetic state, whose order, uneven filling of the orbitals or slight distortion can give a site a gradient or an asymmetry that the structure's symmetry forbids. Where it makes a site's atoms differ, the largest is given. An NQR line leaves out the hyperfine field of that order, which would split it.", "The remaining notes are on the crystal's structure and ground state.", "In our tests on five chlorides and bromides, the gap in r²SCAN with a U was up to 1.5 eV too narrow.", "r²SCAN+U+rVV10 can choose the wrong magnetic order, or give one to a crystal that really has none.", "Where Cu is beyond divalent, the gap and the moments can be false: r²SCAN with a U gave both to LaCuO₃, whose films are paramagnetic metals (Wang et al., arXiv:2504.07369, 2025)."], "caution": "The crystal's structure or ground state is in some doubt; see the notes after the results.", "structure": {"cell": {"a": 18.704, "b": 7.633, "c": 12.729, "beta": 110.89}, "sites": [["Tl", "4a", 0, -0.0365, 0], ["Tl", "4a", 0.1289, 0.4032, 0.0878], ["Tl", "4a", 0.3306, 0.183, 0.5439], ["Cu", "4a", 0.2227, 0.1552, 0.8252], ["Br", "4a", 0.0242, 0.3122, 0.4071], ["Br", "4a", 0.0903, 0.0284, 0.2045], ["Br", "4a", 0.1603, 0.4248, 0.8348], ["Br", "4a", 0.2126, 0.0601, 0.0035], ["Br", "4a", 0.2822, 0.3189, 0.7066], ["Br", "4a", 0.2932, 0.1129, 0.3195], ["Br", "4a", 0.3631, 0.5383, 0.5289], ["Br", "4a", 0.4554, 0.0085, 0.6304], ["Br", "4a", 0.4845, 0.2736, 0.37]], "relaxed_in": "r²SCAN+U+rVV10 (U = 3 eV on Cu)", "starting_structure": "a calculated one from the Alexandria database"}, "values": {"sites": {"Tl1": {"Vzz_1e21_V_per_m2": 23.2, "asymmetry": 0.34}, "Tl2": {"Vzz_1e21_V_per_m2": -6.25, "asymmetry": 0.62}, "Tl3": {"Vzz_1e21_V_per_m2": 9.57, "asymmetry": 0.79}, "Cu": {"Vzz_1e21_V_per_m2": -10.3, "asymmetry": 0.43, "Vzz_axis": "at 89° to its shortest bond (to Br)", "isotope": "63Cu", "quadrupole_coupling_size_MHz": 54.9, "highest_NQR_line_MHz": 28.3}, "Br1": {"Vzz_1e21_V_per_m2": 51.3, "asymmetry": 0.16, "isotope": "79Br", "quadrupole_coupling_size_MHz": 383, "highest_NQR_line_MHz": 192}, "Br2": {"Vzz_1e21_V_per_m2": 41.6, "asymmetry": 0.23, "isotope": "79Br", "quadrupole_coupling_size_MHz": 310, "highest_NQR_line_MHz": 157}, "Br3": {"Vzz_1e21_V_per_m2": 33.7, "asymmetry": 0.33, "isotope": "79Br", "quadrupole_coupling_size_MHz": 252, "highest_NQR_line_MHz": 128}, "Br4": {"Vzz_1e21_V_per_m2": -27.4, "asymmetry": 0.4, "isotope": "79Br", "quadrupole_coupling_size_MHz": 204, "highest_NQR_line_MHz": 105}, "Br5": {"Vzz_1e21_V_per_m2": 35.2, "asymmetry": 0.51, "isotope": "79Br", "quadrupole_coupling_size_MHz": 263, "highest_NQR_line_MHz": 137}, "Br6": {"Vzz_1e21_V_per_m2": -32.9, "asymmetry": 0.59, "isotope": "79Br", "quadrupole_coupling_size_MHz": 245, "highest_NQR_line_MHz": 130}, "Br7": {"Vzz_1e21_V_per_m2": -33.2, "asymmetry": 0.56, "isotope": "79Br", "quadrupole_coupling_size_MHz": 248, "highest_NQR_line_MHz": 130}, "Br8": {"Vzz_1e21_V_per_m2": 52.5, "asymmetry": 0.13, "isotope": "79Br", "quadrupole_coupling_size_MHz": 392, "highest_NQR_line_MHz": 196}, "Br9": {"Vzz_1e21_V_per_m2": 48.2, "asymmetry": 0.17, "isotope": "79Br", "quadrupole_coupling_size_MHz": 360, "highest_NQR_line_MHz": 181}}}, "ground_state": {"method": "r²SCAN+U+rVV10", "program": "dft", "energy_above_hull_meV_per_atom": 58, "magnetic_order": "ferromagnetic", "kind_of_order_is_decided_in_this_method": false}, "notes_on_the_results": {"notes": ["By Löwdin's projections, Cu's d orbitals hold 9.54 electrons, and dxy + dx²−y² − (dxz + dyz)/2 − dz² is −0.40, with z along the axis of Vzz. These counts move charge from anions to cations, so they compare only between sites with like neighbours, and to about 0.03 electron. A positive imbalance makes Vzz more positive, but uneven p orbitals, which aren't counted, often outweigh it.", "The remaining notes are on the crystal's structure and ground state.", "The crystal's relaxation moved far from the starting structure.", "The magnetic order is undecided, since the lowest states are too close to rank with confidence.", "The electrons with a U may settle in several states, and this is the lowest that a search found in this cell."]}, "run_times": {"this_property": ["r²SCAN+U+rVV10 single point with electric field gradients (26 atoms, 60 k-points, spin-polarised): 2.8 min on 16 vCPUs (Intel Xeon).", "r²SCAN+U+rVV10 single point (26 atoms, 60 k-points, spin-polarised): 2.5 min on 16 vCPUs (Intel Xeon).", "Together these used 84 vCPU-minutes."]}}